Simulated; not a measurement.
{"material": "AlN with Zn on 12.5% of the cation sites and W on 4.17% of the cation sites, stress-free", "wanted": "its permittivity, stiffness and piezoelectric constants", "series": ["AlN with 3n Zn on cation sites and n W on cation sites, in a cell of 48 formula units, stress-free: the number n changes"], "method": "Plane-wave PAW DFT in our DFT code, at 0 K, in a neutral periodic cell of 48 formula units, Al40Zn6W2N48, with a smooth cutoff centred at 570 eV (510 in HSE06). Structures were searched with the learned potential PET-MAD, and relaxed on the forces of r²SCAN+rVV10. The cations are in one fixed quasi-random arrangement. The cell's a and c are relaxed, and it keeps its hexagonal shape. Values in r²SCAN, PBEsol, LDA and HSE06 are each relaxed again in that functional, on its own lattice. Gaps are between the last filled and the first empty level on four k-points that include Γ, after a search for lower electronic states. Optical permittivities and Born charges are by perturbation theory, on k-points that our DFT code refines. The ions' harmonic response, the stiffness and the Berry phases are by finite differences on the k-point (¼, ¼, ¼), and in HSE06 on those four points.", "definitions": "Permittivities are relative and at fixed strain, stiffnesses are at fixed field, and piezoelectric constants are the proper ones. All are those of one domain, with no part from moving walls, hopping defects or a change of phase. Axis 3 is c, from a cation to the anion that it bonds along c, and the tensors are averaged about it. d33f = e33/C33 and e31f = e31 − e33·C13/C33 are a clamped film's, kt² = e33²/(e33² + ε₀·ε33·C33), and the sound speed is the longitudinal one at open circuit. The effective polar frequency is that at which one vibration with all the Born charges' strength would give the ions' part of the permittivity. The shifts are means along axis 3, for a field or a strain along it, and linearity is tested only there. Coordinations are Hoppe's effective ones.", "known_errors": ["Mean errors of r²SCAN+rVV10 against measurements at room temperature, with marks that were set beforehand: undoped wurtzites' stiffness, 5% on 15 values (mark 10%); undoped wurtzites' piezoelectric constants, 17% on 6 values (mark 20%); undoped wurtzites' static permittivity, 8% on 5 values (mark 15%); AlScN's stiffness, 5% on 14 values (mark 10%) and 8% on 6 changes with doping (mark 50%); AlScN's piezoelectric constants e, 10% on 11 values (mark 20%) and 22% on 2 changes with doping (mark 50%); AlScN's piezoelectric constants d, 13% on 7 values (mark 30%); d33 in wurtzite alloys other than AlScN, 57% on 4 values (mark 30%), which misses; their gain in d33, 37% on 6 changes with doping (mark 50%); AlN alloys' coupling, 36% on 7 values (mark 30%) and 65% on 2 changes with doping (mark 50%), which misses; AlN alloys' sound speed, 6% on 5 values (mark 7%) and 20% on 3 changes with doping (mark 50%); AlN alloys' static permittivity, 19% on 8 values (mark 20%); wurtzites' optical permittivity, 12% on 11 values (mark 10%) and 37% on 5 changes with doping (mark 50%), which misses.", "For AlN and its alloys alone, the sizes were off by these amounts: static permittivity −35 to +15% (9 values); constants e −13 to +24% (14 values); constants d −22 to +28% (9 values); coupling −4 to +94% (7 values); stiffness −16 to +14% (19 values); optical permittivity −6 to −3% (3 values).", "Most alloys' measured values are films' or resonators', and laboratories differ by up to about half, so that error may not all be the method's. Strained films, GaN's piezoelectric constants and hosts other than AlN, GaN and ZnO weren't checked against measurements.", "Against denser k-meshes, in three alloys, the semilocal permittivities, stiffnesses and e33 moved by 0.2% at most, and the shears' e by under 2%.", "In 8 polar cells VASP, along our DFT code's patterns of shifts, differed on average by 12.6% in the ions' part of ε33, 1.2% in e33 and 0.3% in C33.", "In 12 nitride alloys, the standard deviation between two or three quasi-random arrangements was 0 to 8% in e33, 1 to 12% in d33f and 0 to 5% in ε33."], "phases": {"wurtzite": {"static_permittivity_33": {"r²SCAN+rVV10": 11.1, "r²SCAN": 11.14, "PBEsol": 12.03, "LDA": 11.75, "HSE06": 11.01}, "static_permittivity_11": {"r²SCAN+rVV10": 8.93, "r²SCAN": 8.97, "PBEsol": 9.58, "LDA": 9.35, "HSE06": 8.83}, "optical_permittivity_33": {"r²SCAN+rVV10": 5.13, "r²SCAN": 5.1, "PBEsol": 5.68, "LDA": 5.62, "HSE06": 4.83}, "optical_permittivity_11": {"r²SCAN+rVV10": 4.75, "r²SCAN": 4.72, "PBEsol": 5.2, "LDA": 5.13, "HSE06": 4.54}, "e33_C_per_m2": {"r²SCAN+rVV10": 1.57, "r²SCAN": 1.49, "PBEsol": 1.66, "LDA": 1.76, "HSE06": 1.54}, "e31_C_per_m2": {"r²SCAN+rVV10": -0.56, "r²SCAN": -0.53, "PBEsol": -0.61, "LDA": -0.64, "HSE06": -0.55}, "e15_C_per_m2": {"r²SCAN+rVV10": -0.29, "r²SCAN": -0.27, "PBEsol": -0.31, "LDA": -0.33, "HSE06": -0.28}, "d33_pm_per_V": {"r²SCAN+rVV10": 6.6, "r²SCAN": 6.2, "PBEsol": 7.8, "LDA": 7.9, "HSE06": 6.5}, "d31_pm_per_V": {"r²SCAN+rVV10": -2.6, "r²SCAN": -2.4, "PBEsol": -3.1, "LDA": -3.1, "HSE06": -2.5}, "d15_pm_per_V": {"r²SCAN+rVV10": -2.8, "r²SCAN": -2.6, "PBEsol": -3.3, "LDA": -3.4, "HSE06": -2.7}, "d33f_pm_per_V": {"r²SCAN+rVV10": 4.83, "r²SCAN": 4.6, "PBEsol": 5.56, "LDA": 5.63, "HSE06": 4.81}, "e31f_C_per_m2": {"r²SCAN+rVV10": -1.09, "r²SCAN": -1.02, "PBEsol": -1.21, "LDA": -1.29, "HSE06": -1.07}, "thickness_coupling_kt2_percent": {"r²SCAN+rVV10": 7.1, "r²SCAN": 6.5, "PBEsol": 8.0, "LDA": 8.7, "HSE06": 7.1}, "C33_GPa": {"r²SCAN+rVV10": 324, "r²SCAN": 324, "PBEsol": 298, "LDA": 312, "HSE06": 320}, "C11_GPa": {"r²SCAN+rVV10": 363, "r²SCAN": 362, "PBEsol": 338, "LDA": 356, "HSE06": 362}, "C12_GPa": {"r²SCAN+rVV10": 137, "r²SCAN": 134, "PBEsol": 133, "LDA": 141, "HSE06": 136}, "C13_GPa": {"r²SCAN+rVV10": 110, "r²SCAN": 107, "PBEsol": 108, "LDA": 115, "HSE06": 109}, "C44_GPa": {"r²SCAN+rVV10": 104, "r²SCAN": 105, "PBEsol": 94, "LDA": 98, "HSE06": 105}, "sound_speed_along_c_km_per_s": {"r²SCAN+rVV10": 9.28, "r²SCAN": 9.26, "PBEsol": 8.97, "LDA": 9.1, "HSE06": 9.22}, "gap_eV": {"r²SCAN+rVV10": 1.13, "r²SCAN": 1.15, "PBEsol": 0.93, "LDA": 0.86, "HSE06": 2.17}, "lattice_constants_A": {"r²SCAN+rVV10": [3.141, 5.013], "r²SCAN": [3.146, 5.022], "PBEsol": [3.149, 5.02], "LDA": [3.123, 4.978], "HSE06": [3.145, 5.012]}, "what_explains_them_in_r²SCAN+rVV10": {"c_over_a": 1.596, "mean_u": 0.3828, "least_and_most_buckling_of_a_column_A": [0.49, 0.67], "volume_per_cation_site_A3": 21.42, "density_g_per_cm3": 4.056, "by_element": {"Al": {"coordination": 3.9, "bond_A": 1.886, "bader_charge_e": 2.5, "born_charge_11_33_e": [2.61, 2.76], "shift_against_N_pm_per_MV_per_cm": 0.25, "shift_against_N_pm_per_percent_of_strain": 0.92}, "Zn": {"coordination": 3.9, "bond_A": 2.021, "bader_charge_e": 1.1, "born_charge_11_33_e": [1.81, 1.97], "shift_against_N_pm_per_MV_per_cm": 0.33, "shift_against_N_pm_per_percent_of_strain": 1.04}, "W": {"coordination": 3.9, "bond_A": 1.871, "bader_charge_e": 2.5, "born_charge_11_33_e": [3.38, 4.43], "shift_against_N_pm_per_MV_per_cm": 0.22, "shift_against_N_pm_per_percent_of_strain": 2.16}, "N": {"coordination": 3.9, "bond_A": 1.899, "bader_charge_e": -2.32, "born_charge_11_33_e": [-2.54, -2.73]}}, "largest_shear_stress_that_the_held_shape_leaves_GPa": 0.2, "effective_polar_frequency_11_33_per_cm": [618, 553], "ions'_part_of_the_permittivity_33": {"linear": 5.97, "between fields of ±1 MV/cm": 5.96}, "with_the_ions_clamped": {"e33_C_per_m2": -0.52, "C33_GPa": 452}, "ions'_part_of_e33_C_per_m2": {"linear": 2.09, "between strains of ±0.5%": 2.09}}}}, "changes": {"from": "AlN, stress-free", "the wurtzite phase's static permittivity along c": {"r²SCAN+rVV10": 1.95, "r²SCAN": 1.97, "PBEsol": 2.24, "LDA": 2.22, "HSE06": 1.86, "methods_agree_on_the_sign": "yes"}, "the wurtzite phase's e33, in C/m²": {"r²SCAN+rVV10": 0.06, "r²SCAN": 0.03, "PBEsol": 0.07, "LDA": 0.12, "HSE06": 0.01, "methods_agree_on_the_sign": "too close to tell"}, "the wurtzite phase's d33 with its plane clamped, in pm/V": {"r²SCAN+rVV10": 0.91, "r²SCAN": 0.79, "PBEsol": 1.08, "LDA": 1.2, "HSE06": 0.79, "methods_agree_on_the_sign": "yes"}, "the wurtzite phase's thickness coupling kt², in %": {"r²SCAN+rVV10": 0.3, "r²SCAN": 0.1, "PBEsol": 0.4, "LDA": 0.8, "HSE06": 0.0, "methods_agree_on_the_sign": "too close to tell"}, "the wurtzite phase's C33, in GPa": {"r²SCAN+rVV10": -60, "r²SCAN": -60, "PBEsol": -56, "LDA": -59, "HSE06": -61, "methods_agree_on_the_sign": "yes"}}, "r²SCAN+rVV10_structure_of_the_wurtzite_phase": {"cell_A": [[9.424, 0.0, 0.0], [0.0, 10.882, 0.0], [0.0, 0.0, 10.026]], "fractional_positions": {"Al": "0.0075 0.0027 0.0046; 0.1648 0.2515 0.0031; 0.9993 0.1659 0.2526; 0.1637 0.4155 0.2515; 0.0017 0.0001 0.4991; 0.1653 0.2513 0.4983; 0.0000 0.1658 0.7495; 0.1595 0.4133 0.7515; 0.0020 0.5017 0.0013; 0.1664 0.7487 0.0043; 0.0036 0.6666 0.2498; 0.1651 0.9142 0.2520; 0.0003 0.5011 0.4988; 0.1659 0.7518 0.4995; 0.0025 0.6683 0.7495; 0.1653 0.9158 0.7496; 0.3249 0.0016 0.0026; 0.4923 0.2495 0.0081; 0.3290 0.1668 0.2529; 0.4999 0.4167 0.2523; 0.4986 0.2481 0.4889; 0.3244 0.1621 0.7522; 0.3241 0.5025 0.0076; 0.4990 0.7382 0.0054; 0.4879 0.9111 0.2559; 0.5020 0.7504 0.5013; 0.4983 0.9177 0.7393; 0.8421 0.2553 0.0052; 0.6692 0.1746 0.2542; 0.6679 0.9979 0.4974; 0.8356 0.2515 0.4995; 0.6726 0.1644 0.7423; 0.8406 0.4164 0.7476; 0.6743 0.5019 0.0044; 0.8364 0.7403 0.0052; 0.8445 0.9102 0.2544; 0.6697 0.5015 0.4897; 0.8349 0.7473 0.4986; 0.6689 0.6755 0.7483; 0.8372 0.9151 0.7388", "Zn": "0.3309 0.9988 0.4999; 0.3337 0.6671 0.2530; 0.3300 0.5040 0.4820; 0.3312 0.6786 0.7496; 0.8348 0.4200 0.2534; 0.6647 0.6663 0.2532", "W": "0.5002 0.4146 0.7444; 0.6675 0.9994 0.9976", "N": "0.9993 0.0016 0.1905; 0.1633 0.2472 0.1901; 0.9984 0.1657 0.4428; 0.1546 0.4117 0.4390; 0.9991 0.0021 0.6918; 0.1649 0.2490 0.6916; 0.9997 0.1661 0.9397; 0.1655 0.4148 0.9390; 0.0097 0.5047 0.1854; 0.1575 0.7562 0.1875; 0.9994 0.6655 0.4406; 0.1554 0.9143 0.4372; 0.0019 0.5016 0.6921; 0.1548 0.7568 0.6880; 0.0003 0.6663 0.9380; 0.1649 0.9167 0.9410; 0.3314 0.0022 0.1901; 0.5004 0.2454 0.1922; 0.3316 0.1766 0.4388; 0.5117 0.4111 0.4431; 0.3325 0.0000 0.7062; 0.4996 0.2452 0.6918; 0.3326 0.1681 0.9424; 0.5003 0.4129 0.9340; 0.3330 0.4840 0.1897; 0.5022 0.7618 0.1824; 0.3343 0.6787 0.4530; 0.5115 0.9149 0.4385; 0.3357 0.4871 0.7023; 0.5110 0.7575 0.6915; 0.3321 0.6642 0.9501; 0.5031 0.9201 0.9408; 0.6678 0.0015 0.1821; 0.8339 0.2385 0.1875; 0.6685 0.1647 0.4426; 0.8340 0.4163 0.4582; 0.6688 0.0011 0.6931; 0.8330 0.2499 0.6931; 0.6648 0.1665 0.9394; 0.8345 0.4161 0.9371; 0.6562 0.4926 0.1830; 0.8434 0.7544 0.1873; 0.6687 0.6661 0.4561; 0.8338 0.9169 0.4423; 0.6657 0.5021 0.6950; 0.8362 0.7509 0.6917; 0.6689 0.6656 0.9377; 0.8323 0.9175 0.9393"}}, "run_times": ["one phase's search with PET-MAD, and its r²SCAN+rVV10 relaxations in our DFT code, 2 runs (96 atoms): 188 to 196 s each on 8 vCPUs (AMD EPYC, Intel Xeon).", "r²SCAN+rVV10 relaxations and responses to fields and strains, for 1 phase, in our DFT code (96 atoms): 64 s on one H100.", "the phases relaxed again in r²SCAN, in our DFT code, with steps from PET-MAD (96 atoms): 41 s on 8 vCPUs (AMD EPYC).", "r²SCAN relaxations and responses to fields and strains, for 1 phase, in our DFT code (96 atoms): 1,769 s on 16 vCPUs (Intel Xeon).", "the phases relaxed again in PBEsol, in our DFT code, with steps from PET-MAD (96 atoms): 28 s on 8 vCPUs (AMD EPYC).", "PBEsol relaxations and responses to fields and strains, for 1 phase, in our DFT code (96 atoms): 1,126 s on 16 vCPUs (Intel Xeon).", "the phases relaxed again in LDA, in our DFT code, with steps from PET-MAD (96 atoms): 40 s on 8 vCPUs (AMD EPYC).", "LDA relaxations and responses to fields and strains, for 1 phase, in our DFT code (96 atoms): 1,037 s on 16 vCPUs (Intel Xeon).", "HSE06 relaxations and responses to fields and strains, for 1 phase, in our DFT code (96 atoms): 5,316 s on 16 vCPUs (AMD EPYC)."]}